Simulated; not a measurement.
{"formula": "C2H5LiS", "space_group": "P2_1/c", "property": "band gap under pressure", "method": {"name": "r²SCAN+rVV10, from cells of slightly less and more volume with the shape and atoms relaxed, at 0 K", "program": "dft", "known_error": "In our tests of r²SCAN on nine mostly stiff crystals without moments, the gap's dE/d ln V was on average 1.0 eV from the measured one and its dE/dP 7 meV per GPa, though a soft crystal's error per GPa can be many times that."}, "notes": ["Its molecules, chains or layers are only weakly bound to one another, so the modulus, and any slope per GPa, is rough.", "The remaining notes are on the crystal's structure and ground state.", "The gap in r²SCAN+rVV10 is typically 20 to 30% too narrow, by our tests."], "caution": "Some of these results are doubtful; see the notes after them.", "values": {"gap_slope_with_pressure_meV_per_GPa": 27.5, "gap_slope_with_log_volume_eV": -0.28, "least_direct_gap_slope_with_log_volume_eV": -1.6, "hydrostatic_bulk_modulus_GPa": 10.1}, "structure": {"cell": {"a": 8.008, "b": 5.092, "c": 9.616, "beta": 102.57}, "sites": [["Li", "4e", 0.0062, 0.1473, 0.4034], ["C", "4e", 0.1869, 0.6907, 0.9696], ["C", "4e", 0.3421, 0.0861, 0.8149], ["H", "4e", 0.2579, 0.7295, 0.5715], ["H", "4e", 0.2722, 0.5502, 0.9331], ["H", "4e", 0.3096, 0.2388, 0.7335], ["H", "4e", 0.4181, 0.171, 0.9126], ["H", "4e", 0.4151, 0.5675, 0.276], ["S", "4e", 0.1423, 0.5497, 0.3452]], "relaxed_in": "r²SCAN+rVV10", "starting_structure": "a measured one from the Crystallography Open Database"}, "ground_state": {"method": "r²SCAN+rVV10", "program": "dft", "energy_above_hull_meV_per_atom": 265, "band_gap_eV": 3.58, "magnetic_order": "none"}, "notes_on_the_results": {"notes": ["With 2% less and more volume (steps of 0.02 in ln V), and the shape and atoms relaxed, the pressure changes by +0.22 and −0.19 GPa, which is a bulk modulus of 10.1 GPa. Each 1% of volume changes a by 0.56%, b by 0.12% and c by 0.24%, and the angles too.", "The r²SCAN+rVV10 gap changes by +4 meV when squeezed and by −7 meV when stretched, so dE/d ln V is −0.28 eV and dE/dP is 27.5 meV per GPa.", "The least direct gap changes by +32 meV when squeezed and by −32 meV when stretched, so its dE/d ln V is −1.60 eV and its dE/dP is 158.6 meV per GPa.", "A slope of under 1 eV in the volume is within the method's error, so even its sign is unsure.", "The remaining notes are on the crystal's structure and ground state.", "Its volume ends 6% smaller than in the measured structure from which it began. The calculation leaves out thermal and zero-point expansion."]}, "run_times": {"this_property": ["r²SCAN+rVV10 relaxation in a fixed cell, 7 runs (36 atoms, 100 k-points): from 11 s (1 step) to 26 s (8 steps) on 16 vCPUs (AMD EPYC), summing to 2.0 min.", "r²SCAN+rVV10 single point with band energies, 3 runs (36 atoms, bands at 36 k-points): from 7 s to 9 s (both of those: 24 k-points) on 16 vCPUs (AMD EPYC), summing to 24 s.", "Together these used 38 vCPU-minutes."]}}